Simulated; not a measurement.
{"formula": "C6H14CuN2O5", "space_group": "C2/c", "property": "magnetic ground state among collinear orders", "method": {"name": "r²SCAN+rVV10", "program": "dft", "known_error": "On insulators without a U in our tests, it told rightly whether a magnet has a net moment or is an antiferromagnet in 124 of 135, missed measured ordered moments by 0.4 μB on average, and gave an order to 9 of 22 that really have none. Its competing phases and elements may have used any of our builds. Put on one zero, their energies agreed within 0.13 meV per atom in nine of ten, but about one magnetic run in fifty ended in another state."}, "notes": ["The moments are spins alone, and a site's is that within a sphere whose radius is about 0.4 of its atom's shortest bond.", "A label such as O2 counts that element's sites, in the structure's order.", "r²SCAN binds monovalent Cu in oxides too weakly against divalent Cu and the metal, by about 0.1 eV for each Cu atom in our test against measurement. So it makes Cu₂O unstable against CuO and Cu, though the real one is stable.", "Without a U, the gap in r²SCAN+rVV10 of a compound with moments on an open d shell can be several times too narrow."], "caution": "Some of these results are doubtful; see the notes after them.", "structure": {"cell": {"a": 11.906, "b": 9.45, "c": 8.599, "beta": 108.93}, "sites": [["N", "8f", 0.1485, 0.0908, 0.4935], ["H", "8f", 0.0685, 0.2119, 0.7702], ["H", "8f", 0.0697, 0.4502, 0.8869], ["H", "8f", 0.1179, 0.4053, 0.2932], ["H", "8f", 0.1154, 0.3917, 0.4983], ["H", "8f", 0.1348, 0.1358, 0.3807], ["H", "8f", 0.174, 0.1675, 0.5821], ["H", "8f", 0.2288, 0.0751, 0.9101], ["Cu", "4a", 0, 0, 0], ["C", "8f", 0.1329, 0.4626, 0.4087], ["C", "8f", 0.2155, 0.1305, 0.1398], ["C", "8f", 0.2412, 0.0194, 0.0261], ["O", "4e", 0, 0.851, 0.25], ["O", "8f", 0.1092, 0.1371, 0.1436], ["O", "8f", 0.2041, 0.2896, 0.7776]], "relaxed_in": "r²SCAN+rVV10", "starting_structure": "a measured one from the Crystallography Open Database"}, "values": {"magnetic_order": "antiferromagnetic", "kind_of_order_is_decided_in_this_method": false, "net_moment_μB_per_formula_unit": 0.0, "site_moments_μB": {"Cu": [0.67, -0.67], "O2": [0.06, -0.06]}, "list_of_orders": [{"order": "spins opposed in all of the Cu–Cu pairs at 4.30 Å and all at 7.60 Å", "energy_meV_per_magnetic_atom": -0.4}, {"order": "spins opposed in half of the Cu–Cu pairs at 4.30 Å and all at 7.60 Å", "energy_meV_per_magnetic_atom": -0.3}, {"order": "the ground state's order (spins opposed in all of the Cu–Cu pairs at 4.30 Å and none at 7.60 Å)", "energy_meV_per_magnetic_atom": -0.2}, {"order": "spins opposed in none of the Cu–Cu pairs at 4.30 Å and all at 7.60 Å", "energy_meV_per_magnetic_atom": -0.2}, {"order": "parallel spins", "energy_meV_per_magnetic_atom": 0}]}, "ground_state": {"method": "r²SCAN+rVV10", "program": "dft", "energy_above_hull_meV_per_atom": 103}, "notes_on_the_results": {"notes": ["By their coarse meshes of k-points, the list's energies can be several meV off.", "The lowest orders that were compared lie within 1 meV per magnetic atom of each other, so in this method the crystal would order only below about 10 K, if at all, unless other pairs of spins couple more strongly.", "Some of its opposed spins lie within one molecule or ion, so they may only be paired there, with no long-range order.", "The magnetic order is undecided, since the lowest states are too close to rank with confidence. One of them has a net moment of 1.0 μB per formula unit, and the values are for another. Spins are opposed in all of the Cu–Cu pairs at 4.30 Å. The spins form alternating (001) layers, 4.1 Å apart.", "This is the lowest state found from eight collinear starts. The list's distances and energies, per Cu, are from rougher runs with fewer k-points, on the structure relaxed from parallel spins. With the full k-points, and relaxed only where that promised a gain, this state lies 0.2 meV per Cu below parallel spins. Relaxing this order promised next to no gain, so its structure is the one to which the parallel start relaxed. The order that is lowest in the list has no final run to set against this one, so the pattern of the opposed spins is in doubt. The gap depends on the order: in r²SCAN+rVV10 and on the same k-points, another state, with a net moment of 1.0 μB per formula unit, has a gap that is 0.08 eV narrower. The list leaves out further states, from −0.1 up."]}}